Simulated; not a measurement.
{"formula": "CoV3O8", "space_group": "P1", "property": "altermagnetism and spin splitting", "method": {"name": "r²SCAN+U (U = 2.3 eV on Co and 1 eV on V)", "program": "dft", "known_error": "Its classing of a given order agreed with a second analysis for all 137 antiferromagnets in our tests, so it is as sure as the calculated order and structure."}, "notes": ["These values belong to the calculated collinear order, which may well not be the real one, and another order would have others.", "The remaining notes are on the crystal's structure and ground state.", "In our tests on oxides, the gap in r²SCAN with a U missed measured ones by 0.5 eV on average, and was about as often too wide as too narrow.", "r²SCAN+U can choose the wrong magnetic order, or give one to a crystal that really has none."], "caution": "The crystal's structure or ground state is in some doubt; see the notes after the results.", "values": {"is_altermagnet": false, "largest_spin_moment_within_a_sphere_μB": 2.48}, "measured": ["Measured on CoV3O8 (alpha, orthorhombic Ibam): ordered moment 3.53 μB (for Co, 5 K, single crystal neutron diffraction)."], "structure": {"cell": {"a": 5.773, "b": 5.72, "c": 7.887, "alpha": 89.59, "beta": 89.69, "gamma": 89.62}, "sites": [["Co", "1a", 0, 0, 0], ["V", "1a", 0.0093, 0.5026, 0.7467], ["V", "1a", 0.4973, 0.9346, 0.2516], ["V", "1a", 0.5101, 0.4319, 0.4993], ["O", "1a", 0.0185, 0.772, 0.8229], ["O", "1a", 0.034, 0.3064, 0.901], ["O", "1a", 0.2367, 0.4649, 0.5965], ["O", "1a", 0.2349, 0.9484, 0.1676], ["O", "1a", 0.5204, 0.1483, 0.4122], ["O", "1a", 0.5418, 0.6545, 0.3458], ["O", "1a", 0.6998, 0.9797, 0.1059], ["O", "1a", 0.7432, 0.4595, 0.6409]], "relaxed_in": "r²SCAN+U (U = 2.3 eV on Co and 1 eV on V)", "starting_structure": "a calculated one from the Materials Project"}, "ground_state": {"method": "r²SCAN+U", "program": "dft", "energy_above_hull_meV_per_atom": 78, "magnetic_order": "antiferromagnetic"}, "notes_on_the_results": {"notes": ["In the calculated order, spins are parallel out to 5.44 Å, and opposed in all of the Co–V3 pairs at 5.49 Å and in all at 5.54 Å. An element's sites are numbered as they come in the structure. The real crystal's pattern can be another.", "It isn't an altermagnet, since a translation takes one spin's atoms to the other's, which makes the two spins' bands the same at every k-point. None of the orders that were searched is one.", "The remaining notes are on the crystal's structure and ground state.", "The crystal's relaxation moved far from the starting structure.", "The crystal lies 78 meV per atom above another structure of this formula, one from the Materials Project in space group Iba2.", "In rougher runs, whose k-points may differ, another magnetic order lies only 3.5 meV per magnetic atom above the one that is given, and has a gap in r²SCAN+U that is about 0.5 eV narrower."]}}